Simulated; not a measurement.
{"series": "Permittivity and gap: rutile TiO₂ with n times 4 Sb for Ti and 1 Ti vacancy, in the lowest arrangement found, stress-free", "what_changes": "the share", "about": "These values are gathered from the members' own records, and the series may have further members that aren't given here. A pair of members is compared in the methods that have both. The methods disagree on it if two put it in opposite orders, each by more than any stated margin, and it's otherwise too close to tell if one is within that margin. Signs are counted likewise. A percentage is null where the mean size is within the margin. Agreement between methods doesn't show that they're right.", "quantities": [{"quantity": "1000 over the mean static permittivity", "methods_and_checks": [{"for": ["n = 0"], "about": "DFT in VASP at 0 K, in small ordered cells, from structures that the learned potential PET-MAD proposed. Each functional has its own relaxations. A ferroelectric cell's permittivity is that of one frozen domain. So a dopant or strain that makes it more polar can lower it here, and yet raise it at room temperature, by bringing the Curie point nearer. No such permittivity has a check against measurements. Of the checks against measurements that bear on such cells, r²SCAN+rVV10 passed 1 and missed 2, as the members' records say. Undoped rutile TiO₂ is much too soft here. Its permittivity in r²SCAN+rVV10 is about 270 along a and 440 along c, against a measured 90 and 167 at room temperature, and 115 and 251 at 4 K (Samara and Peercy). So it probably turns polar too readily with strain or dopants. In PBEsol even the stress-free crystal distorts, by its vibration at (½, ½, ¼), which the real one doesn't."}, {"for": ["n = 1 in 16 formula units, Ti₁₁Sb₄O₃₂", "n = 1 in 12 formula units, Ti₇Sb₄O₂₄"], "about": "DFT in VASP at 0 K, in small ordered cells, from structures that the learned potential PET-MAD proposed. Each functional has its own relaxations. A ferroelectric cell's permittivity is that of one frozen domain. So a dopant or strain that makes it more polar can lower it here, and yet raise it at room temperature, by bringing the Curie point nearer. No such permittivity has a check against measurements. Of the checks against measurements that bear on such cells, r²SCAN+rVV10 passed 1 and missed 3, as the members' records say. It missed the check of changes with doping and alloying. A doped cell is one arrangement in one shape of cell, either of which can decide the sign of a change. Undoped rutile TiO₂ is much too soft here. Its permittivity in r²SCAN+rVV10 is about 270 along a and 440 along c, against a measured 90 and 167 at room temperature, and 115 and 251 at 4 K (Samara and Peercy). So it probably turns polar too readily with strain or dopants. In PBEsol even the stress-free crystal distorts, by its vibration at (½, ½, ¼), which the real one doesn't."}], "members": [{"member": "n = 0", "note": "Its own record lists a doubt.", "LDA": 4.1}, {"member": "n = 1 in 16 formula units, Ti₁₁Sb₄O₃₂", "note": "As the cell repeats, its added Sb atoms form endless rows of sites under 4.7 Å apart. Its own record lists a doubt.", "LDA": 13.5}, {"member": "n = 1 in 12 formula units, Ti₇Sb₄O₂₄", "note": "As the cell repeats, its added Sb atoms form endless sheets of sites under 4.7 Å apart. By formal charges, its ions' shifts give a polarisation in µC/cm² of 6.3 in r²SCAN+rVV10, 8.3 in PBEsol and 6.4 in the LDA. In PBEsol a direction is too flat to resolve, so the value may be as low as 0. Its own record lists a doubt.", "LDA": 12.5}], "agreement": {"margin": 0.3, "all methods": {"on_each_member's_sign": {"agree": 3, "disagree": 0}, "on_each_pair's_order": {"agree": 2, "disagree": 1}}}}, {"quantity": "the permittivity between fields of ±1 MV/cm along the most polarisable axis", "methods_and_checks": [{"for": ["n = 0"], "about": "DFT in VASP at 0 K, in small ordered cells, from structures that the learned potential PET-MAD proposed. Each functional has its own relaxations. Of the checks against measurements that bear on such cells, r²SCAN+rVV10 passed none and missed 1, as the members' records say."}, {"for": ["n = 1 in 16 formula units, Ti₁₁Sb₄O₃₂", "n = 1 in 12 formula units, Ti₇Sb₄O₂₄"], "about": "DFT in VASP at 0 K, in small ordered cells, from structures that the learned potential PET-MAD proposed. Each functional has its own relaxations. Of the checks against measurements that bear on such cells, r²SCAN+rVV10 passed none and missed 1, as the members' records say. A doped cell is one arrangement in one shape of cell, either of which can decide the sign of a change."}], "members": [{"member": "n = 0", "note": "Its own record lists a doubt.", "LDA": 272.0}, {"member": "n = 1 in 16 formula units, Ti₁₁Sb₄O₃₂", "note": "As the cell repeats, its added Sb atoms form endless rows of sites under 4.7 Å apart. Its own record lists a doubt.", "LDA": 74.5}, {"member": "n = 1 in 12 formula units, Ti₇Sb₄O₂₄", "note": "As the cell repeats, its added Sb atoms form endless sheets of sites under 4.7 Å apart. Its own record lists a doubt.", "LDA": 68.1}], "agreement": {"margin": 8.2, "all methods": {"on_each_member's_sign": {"agree": 3, "disagree": 0}, "on_each_pair's_order": {"agree": 2, "disagree": 0, "too_close_to_tell": 1}}}}, {"quantity": "the gap, in eV", "methods_and_checks": [{"for": ["n = 0"], "about": "DFT in VASP at 0 K, in small ordered cells, from structures that the learned potential PET-MAD proposed. Each functional has its own relaxations, but for the hybrids and any G₀W₀, which are on the r²SCAN+rVV10 structures. Of the checks against measurements that bear on such cells, HSE06 passed 1 and missed none, as the members' records say."}, {"for": ["n = 1 in 16 formula units, Ti₁₁Sb₄O₃₂", "n = 1 in 12 formula units, Ti₇Sb₄O₂₄"], "about": "DFT in VASP at 0 K, in small ordered cells, from structures that the learned potential PET-MAD proposed. Each functional has its own relaxations, but for the hybrids and any G₀W₀, which are on the r²SCAN+rVV10 structures. Of the checks against measurements that bear on such cells, HSE06 passed 1 and missed none, as the members' records say. A doped cell is one arrangement in one shape of cell, either of which can decide the sign of a change."}], "members": [{"member": "n = 0", "note": "Its own record lists a doubt.", "LDA": 1.84, "HSE06": 3.4, "dielectric-dependent hybrid": 3.0, "G₀W₀": 3.56}, {"member": "n = 1 in 16 formula units, Ti₁₁Sb₄O₃₂", "note": "As the cell repeats, its added Sb atoms form endless rows of sites under 4.7 Å apart. Its own record lists a doubt.", "LDA": 1.9, "HSE06": 3.57, "dielectric-dependent hybrid": 3.47}, {"member": "n = 1 in 12 formula units, Ti₇Sb₄O₂₄", "note": "As the cell repeats, its added Sb atoms form endless sheets of sites under 4.7 Å apart. Its own record lists a doubt.", "LDA": 1.86, "HSE06": 3.53, "dielectric-dependent hybrid": 3.49}], "agreement": {"margin": 0.02, "all methods": {"on_each_member's_sign": {"agree": 3, "disagree": 0}, "on_each_pair's_order": {"agree": 1, "disagree": 1, "too_close_to_tell": 1}}}}]}